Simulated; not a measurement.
{"material": "amorphous Ge₀.₈Ta₀.₂O₂.₁ on 4H-SiC", "family": "amorphous insulators on GaN and silicon carbide", "design": {"channel": "4H-SiC", "host": "Ge", "guest": "Ta", "share": 0.2, "nitrogen": 0}, "what": "one periodic stack of amorphous Ge₀.₈Ta₀.₂O₂.₁ and 4H-SiC(0001), with two interfaces", "formula": "Ta6C120Ge24H24O75Si120", "method": "Quenched from the melt with the learned potential PET-MAD, and partly relaxed in r²SCAN with the channel's inner planes held. The barriers use this stack's line-up, HSE06 edges for the channel, and dielectric-dependent PBE0 edges for the vibrating glass. The channel is two mirrored halves, whose backs are capped with hydrogen and face each other across a gap.", "check_against_measurements": {"summary": "Barriers for holes were compared with 18 photoemission values from three groups, mostly of simple oxides on GaN. A change of insulator within one group's values was 0.63 eV off, against 1.03 eV for predicting no change, but among the metal oxides alone it was hardly better than predicting no change. Barriers for electrons failed the same check (1.6 eV off, no better than no change), and oxynitrides, the interface's own dipole and the other properties are unchecked.", "properties": {"barrier for holes": {"bar": "missed, with an error in a change of 0.63 eV, where 0.5 was allowed and predicting no change gives 1.03", "least_change_taken_as_resolved": "0.65 eV"}}, "failed": {"barrier for electrons": "an error in a change of 1.63 eV, against a bar of 0.50 and 1.60 for predicting no change"}}, "known_limit": "Against 12 measured cases on GaN and SiC, ten of this method's conduction edges were within about 0.8 eV, as often high as low. MgO's was about 3 eV too low, and that of an oxide of Al and Ti 1.5 eV too high. So a change in the barrier for electrons between insulators was no better than predicting none.", "caveats": ["By our own rule, a cell is partly crystallised if its cations' strongest Bragg peak is over half a perfect crystal's. Glassy ones have 0.15 to 0.4 of it, and some lie between.", "The hybrid's gaps of these glasses can miss those of real films by about 2 eV either way. Silica's is 9.9 eV against a measured 8.9 (Afanas'ev and Stesmans, 2000), and MgO's barriers on GaN are 2.3 eV for holes and 0.1 for electrons, against a measured 1.2 and 2.8 (Supardan and colleagues, 2019)."], "quench_ps": 14.1, "partly_crystallised": false, "strongest_bragg_peak_of_the_cations": 0.246, "barriers_ev": {"electrons": 1.313, "holes": 2.294}, "r2scan_gap_at_one_k_point_ev": 0.002, "largest_force_left_ev_angstrom": 0.414, "structure_from_learned_potential": {"lattice_angstrom": [[9.228, 5.328, 0.0], [-9.228, 5.328, 0.0], [0.0, 0.0, 44.618]], "sites_fractional": [["Si", 0.0, 0.5045, 0.6158], ["Si", 0.1612, 0.8269, 0.6169], ["Si", 0.9998, 0.9999, 0.6139], ["Si", 0.1708, 0.3352, 0.6155], ["Si", 0.333, 0.6662, 0.6138], ["Si", 0.3346, 0.1709, 0.6154], ["Si", 0.4996, 0.4998, 0.6128], ["Si", 0.6665, 0.8355, 0.6132], ["Si", 0.4969, 0.0001, 0.6159], ["Si", 0.6667, 0.3381, 0.6146], ["Si", 0.8316, 0.6669, 0.6127], ["Si", 0.8351, 0.1671, 0.615], ["C", 0.1669, 0.667, 0.6001], ["C", 0.3294, 0.9989, 0.6022], ["C", 0.1666, 0.1671, 0.6004], ["C", 0.3335, 0.5006, 0.5994], ["C", 0.4992, 0.8354, 0.6003], ["C", 0.5, 0.3336, 0.5991], ["C", 0.6648, 0.6679, 0.5994], ["C", 0.834, 0.0014, 0.5991], ["C", 0.6663, 0.1678, 0.6019], ["C", 0.8337, 0.5008, 0.5994], ["C", 0.0003, 0.8336, 0.6003], ["C", 0.0018, 0.3359, 0.602], ["Si", 0.1664, 0.6668, 0.5583], ["Si", 0.3321, 0.9995, 0.559], ["Si", 0.1667, 0.1668, 0.5582], ["Si", 0.3329, 0.4998, 0.5577], ["Si", 0.4997, 0.834, 0.5581], ["Si", 0.4999, 0.3331, 0.5576], ["Si", 0.6662, 0.6668, 0.5575], ["Si", 0.8336, 0.0004, 0.5576], ["Si", 0.6664, 0.1668, 0.5587], ["Si", 0.8335, 0.4998, 0.5578], ["Si", 0.0006, 0.8335, 0.5581], ["Si", 0.0005, 0.334, 0.5589], ["C", 0.1667, 0.5, 0.5438], ["C", 0.3333, 0.8333, 0.5438], ["C", 0.1667, 1.0, 0.5438], ["C", 0.3333, 0.3333, 0.5438], ["C", 0.5, 0.6667, 0.5438], ["C", 0.5, 0.1667, 0.5438], ["C", 0.6667, 0.5, 0.5438], ["C", 0.8333, 0.8333, 0.5438], ["C", 0.6667, 1.0, 0.5438], ["C", 0.8333, 0.3333, 0.5438], ["C", 0.0, 0.6667, 0.5438], ["C", 0.0, 0.1667, 0.5438], ["Si", 0.1667, 0.5, 0.5013], ["Si", 0.3333, 0.8333, 0.5013], ["Si", 0.1667, 1.0, 0.5013], ["Si", 0.3333, 0.3333, 0.5013], ["Si", 0.5, 0.6667, 0.5013], ["Si", 0.5, 0.1667, 0.5013], ["Si", 0.6667, 0.5, 0.5013], ["Si", 0.8333, 0.8333, 0.5013], ["Si", 0.6667, 1.0, 0.5013], ["Si", 0.8333, 0.3333, 0.5013], ["Si", 0.0, 0.6667, 0.5013], ["Si", 0.0, 0.1667, 0.5013], ["C", 0.1667, 0.6667, 0.4872], ["C", 0.3333, 0.0, 0.4872], ["C", 0.1667, 0.1667, 0.4872], ["C", 0.3333, 0.5, 0.4872], ["C", 0.5, 0.8333, 0.4872], ["C", 0.5, 0.3333, 0.4872], ["C", 0.6667, 0.6667, 0.4872], ["C", 0.8333, 0.0, 0.4872], ["C", 0.6667, 0.1667, 0.4872], ["C", 0.8333, 0.5, 0.4872], ["C", 0.0, 0.8333, 0.4872], ["C", 0.0, 0.3333, 0.4872], ["Si", 0.1667, 0.6667, 0.4449], ["Si", 0.3333, 0.0, 0.4449], ["Si", 0.1667, 0.1667, 0.4449], ["Si", 0.3333, 0.5, 0.4449], ["Si", 0.5, 0.8333, 0.4449], ["Si", 0.5, 0.3333, 0.4449], ["Si", 0.6667, 0.6667, 0.4449], ["Si", 0.8333, 0.0, 0.4449], ["Si", 0.6667, 0.1667, 0.4449], ["Si", 0.8333, 0.5, 0.4449], ["Si", 0.0, 0.8333, 0.4449], ["Si", 0.0, 0.3333, 0.4449], ["C", 1.0, 0.5, 0.4309], ["C", 0.1667, 0.8333, 0.4309], ["C", 0.0, 0.0, 0.4309], ["C", 0.1667, 0.3333, 0.4309], ["C", 0.3333, 0.6667, 0.4309], ["C", 0.3333, 0.1667, 0.4309], ["C", 0.5, 0.5, 0.4309], ["C", 0.6667, 0.8333, 0.4309], ["C", 0.5, 1.0, 0.4309], ["C", 0.6667, 0.3333, 0.4309], ["C", 0.8333, 0.6667, 0.4309], ["C", 0.8333, 0.1667, 0.4309], ["Si", 1.0, 0.5, 0.3885], ["Si", 0.1667, 0.8333, 0.3885], ["Si", 0.0, 0.0, 0.3885], ["Si", 0.1667, 0.3333, 0.3885], ["Si", 0.3333, 0.6667, 0.3885], ["Si", 0.3333, 0.1667, 0.3885], ["Si", 0.5, 0.5, 0.3885], ["Si", 0.6667, 0.8333, 0.3885], ["Si", 0.5, 1.0, 0.3885], ["Si", 0.6667, 0.3333, 0.3885], ["Si", 0.8333, 0.6667, 0.3885], ["Si", 0.8333, 0.1667, 0.3885], ["C", 0.1667, 0.6667, 0.3743], ["C", 0.3333, 0.0, 0.3743], ["C", 0.1667, 0.1667, 0.3743], ["C", 0.3333, 0.5, 0.3743], ["C", 0.5, 0.8333, 0.3743], ["C", 0.5, 0.3333, 0.3743], ["C", 0.6667, 0.6667, 0.3743], ["C", 0.8333, 0.0, 0.3743], ["C", 0.6667, 0.1667, 0.3743], ["C", 0.8333, 0.5, 0.3743], ["C", 0.0, 0.8333, 0.3743], ["C", 0.0, 0.3333, 0.3743], ["H", 0.1667, 0.6667, 0.3504], ["H", 0.3333, 0.0, 0.3504], ["H", 0.1667, 0.1667, 0.3504], ["H", 0.3333, 0.5, 0.3504], ["H", 0.5, 0.8333, 0.3504], ["H", 0.5, 0.3333, 0.3504], ["H", 0.6667, 0.6667, 0.3504], ["H", 0.8333, 0.0, 0.3504], ["H", 0.6667, 0.1667, 0.3504], ["H", 0.8333, 0.5, 0.3504], ["H", 0.0, 0.8333, 0.3504], ["H", 0.0, 0.3333, 0.3504], ["Si", 0.9978, 0.5014, 0.0012], ["Si", 0.1657, 0.8354, 0.0018], ["Si", 0.0042, 0.0044, 0.9994], ["Si", 0.1644, 0.3391, 0.0001], ["Si", 0.3323, 0.6762, 0.9982], ["Si", 0.3289, 0.1688, 0.9991], ["Si", 0.4995, 0.5082, 0.9981], ["Si", 0.6682, 0.8442, 0.9983], ["Si", 0.4976, 0.0016, 0.9994], ["Si", 0.6647, 0.3367, 0.0006], ["Si", 0.833, 0.6659, 0.999], ["Si", 0.8365, 0.171, 0.001], ["C", 0.1651, 0.6687, 0.0146], ["C", 0.3326, 0.0039, 0.0148], ["C", 0.1662, 0.1723, 0.0146], ["C", 0.3333, 0.5073, 0.0129], ["C", 0.5003, 0.8369, 0.0142], ["C", 0.4964, 0.3377, 0.0131], ["C", 0.6681, 0.6732, 0.0123], ["C", 0.8358, 0.0031, 0.014], ["C", 0.6655, 0.1683, 0.0137], ["C", 0.8322, 0.502, 0.0152], ["C", 0.9978, 0.8339, 0.0142], ["C", 0.9996, 0.3374, 0.0159], ["Si", 0.1667, 0.6668, 0.0564], ["Si", 0.3335, 0.001, 0.0564], ["Si", 0.1666, 0.1677, 0.0562], ["Si", 0.3336, 0.5016, 0.0555], ["Si", 0.5001, 0.8336, 0.0559], ["Si", 0.4988, 0.3341, 0.0557], ["Si", 0.6669, 0.668, 0.0553], ["Si", 0.8338, 0.0001, 0.056], ["Si", 0.6662, 0.1666, 0.056], ["Si", 0.8333, 0.5005, 0.0566], ["Si", 0.9992, 0.8331, 0.0562], ["Si", 1.0, 0.3339, 0.057], ["C", 0.1667, 0.5, 0.0704], ["C", 0.3333, 0.8333, 0.0704], ["C", 0.1667, 1.0, 0.0704], ["C", 0.3333, 0.3333, 0.0704], ["C", 0.5, 0.6667, 0.0704], ["C", 0.5, 0.1667, 0.0704], ["C", 0.6667, 0.5, 0.0704], ["C", 0.8333, 0.8333, 0.0704], ["C", 0.6667, 1.0, 0.0704], ["C", 0.8333, 0.3333, 0.0704], ["C", 0.0, 0.6667, 0.0704], ["C", 0.0, 0.1667, 0.0704], ["Si", 0.1667, 0.5, 0.1129], ["Si", 0.3333, 0.8333, 0.1129], ["Si", 0.1667, 1.0, 0.1129], ["Si", 0.3333, 0.3333, 0.1129], ["Si", 0.5, 0.6667, 0.1129], ["Si", 0.5, 0.1667, 0.1129], ["Si", 0.6667, 0.5, 0.1129], ["Si", 0.8333, 0.8333, 0.1129], ["Si", 0.6667, 1.0, 0.1129], ["Si", 0.8333, 0.3333, 0.1129], ["Si", 0.0, 0.6667, 0.1129], ["Si", 0.0, 0.1667, 0.1129], ["C", 0.1667, 0.6667, 0.127], ["C", 0.3333, 0.0, 0.127], ["C", 0.1667, 0.1667, 0.127], ["C", 0.3333, 0.5, 0.127], ["C", 0.5, 0.8333, 0.127], ["C", 0.5, 0.3333, 0.127], ["C", 0.6667, 0.6667, 0.127], ["C", 0.8333, 0.0, 0.127], ["C", 0.6667, 0.1667, 0.127], ["C", 0.8333, 0.5, 0.127], ["C", 0.0, 0.8333, 0.127], ["C", 0.0, 0.3333, 0.127], ["Si", 0.1667, 0.6667, 0.1693], ["Si", 0.3333, 0.0, 0.1693], ["Si", 0.1667, 0.1667, 0.1693], ["Si", 0.3333, 0.5, 0.1693], ["Si", 0.5, 0.8333, 0.1693], ["Si", 0.5, 0.3333, 0.1693], ["Si", 0.6667, 0.6667, 0.1693], ["Si", 0.8333, 0.0, 0.1693], ["Si", 0.6667, 0.1667, 0.1693], ["Si", 0.8333, 0.5, 0.1693], ["Si", 0.0, 0.8333, 0.1693], ["Si", 0.0, 0.3333, 0.1693], ["C", 1.0, 0.5, 0.1833], ["C", 0.1667, 0.8333, 0.1833], ["C", 0.0, 0.0, 0.1833], ["C", 0.1667, 0.3333, 0.1833], ["C", 0.3333, 0.6667, 0.1833], ["C", 0.3333, 0.1667, 0.1833], ["C", 0.5, 0.5, 0.1833], ["C", 0.6667, 0.8333, 0.1833], ["C", 0.5, 1.0, 0.1833], ["C", 0.6667, 0.3333, 0.1833], ["C", 0.8333, 0.6667, 0.1833], ["C", 0.8333, 0.1667, 0.1833], ["Si", 1.0, 0.5, 0.2257], ["Si", 0.1667, 0.8333, 0.2257], ["Si", 0.0, 0.0, 0.2257], ["Si", 0.1667, 0.3333, 0.2257], ["Si", 0.3333, 0.6667, 0.2257], ["Si", 0.3333, 0.1667, 0.2257], ["Si", 0.5, 0.5, 0.2257], ["Si", 0.6667, 0.8333, 0.2257], ["Si", 0.5, 1.0, 0.2257], ["Si", 0.6667, 0.3333, 0.2257], ["Si", 0.8333, 0.6667, 0.2257], ["Si", 0.8333, 0.1667, 0.2257], ["C", 0.1667, 0.6667, 0.2399], ["C", 0.3333, 0.0, 0.2399], ["C", 0.1667, 0.1667, 0.2399], ["C", 0.3333, 0.5, 0.2399], ["C", 0.5, 0.8333, 0.2399], ["C", 0.5, 0.3333, 0.2399], ["C", 0.6667, 0.6667, 0.2399], ["C", 0.8333, 0.0, 0.2399], ["C", 0.6667, 0.1667, 0.2399], ["C", 0.8333, 0.5, 0.2399], ["C", 0.0, 0.8333, 0.2399], ["C", 0.0, 0.3333, 0.2399], ["H", 0.1667, 0.6667, 0.2638], ["H", 0.3333, 0.0, 0.2638], ["H", 0.1667, 0.1667, 0.2638], ["H", 0.3333, 0.5, 0.2638], ["H", 0.5, 0.8333, 0.2638], ["H", 0.5, 0.3333, 0.2638], ["H", 0.6667, 0.6667, 0.2638], ["H", 0.8333, 0.0, 0.2638], ["H", 0.6667, 0.1667, 0.2638], ["H", 0.8333, 0.5, 0.2638], ["H", 0.0, 0.8333, 0.2638], ["H", 0.0, 0.3333, 0.2638], ["O", 0.0086, 0.7336, 0.7764], ["Ta", 0.7715, 0.1099, 0.7336], ["Ta", 0.7818, 0.4878, 0.9334], ["O", 0.2065, 0.7151, 0.9074], ["Ge", 0.3423, 0.3405, 0.6719], ["Ge", 0.0769, 0.773, 0.8964], ["O", 0.8317, 0.6424, 0.9627], ["Ge", 0.4055, 0.432, 0.7332], ["O", 0.4889, 0.9923, 0.9635], ["O", 0.4803, 0.6572, 0.8549], ["O", 0.161, 0.0097, 0.7502], ["Ge", 0.0389, 0.6567, 0.6806], ["O", 0.0269, 0.3091, 0.9095], ["O", 0.8018, 0.0974, 0.8064], ["O", 0.6688, 0.7445, 0.9122], ["O", 0.8401, 0.1514, 0.6516], ["O", 0.1645, 0.1097, 0.8649], ["O", 0.1016, 0.346, 0.806], ["O", 0.8166, 0.9808, 0.7044], ["O", 0.4862, 0.998, 0.6522], ["Ge", 0.8263, 0.9559, 0.8191], ["O", 0.1515, 0.3508, 0.9643], ["O", 0.3577, 0.5075, 0.6985], ["O", 0.8594, 0.8173, 0.7485], ["O", 0.4052, 0.2802, 0.7514], ["O", 0.6759, 0.8489, 0.6498], ["O", 0.3412, 0.6676, 0.6497], ["O", 0.4505, 0.2869, 0.8568], ["O", 0.8205, 0.66, 0.6487], ["Ge", 0.659, 0.8979, 0.9235], ["O", 0.7801, 0.8841, 0.8565], ["O", 0.9986, 0.5157, 0.6518], ["Ge", 0.0301, 0.8305, 0.7429], ["O", 0.6953, 0.1897, 0.7611], ["O", 0.4988, 0.5266, 0.9621], ["O", 0.0437, 0.8975, 0.915], ["O", 0.6649, 0.1233, 0.7014], ["O", 0.5115, 0.3978, 0.6999], ["Ge", 0.5311, 0.5708, 0.9239], ["O", 0.1439, 0.8042, 0.653], ["Ta", 0.3372, 0.6694, 0.8797], ["O", 0.1951, 0.3425, 0.6516], ["O", 0.3111, 0.1556, 0.963], ["O", 0.8216, 0.3316, 0.9252], ["O", 0.3712, 0.5427, 0.9073], ["O", 0.6458, 0.2664, 0.8149], ["O", 0.1743, 0.5278, 0.8596], ["O", 0.344, 0.1931, 0.6514], ["O", 0.4981, 0.9606, 0.8009], ["O", 0.3731, 0.0332, 0.7107], ["Ge", 0.1161, 0.9691, 0.8396], ["O", 0.0526, 0.7985, 0.7063], ["O", 0.4742, 0.8368, 0.9131], ["Ge", 0.9926, 0.3352, 0.9464], ["O", 0.4648, 0.8199, 0.7023], ["O", 0.237, 0.7086, 0.802], ["Ge", 0.3012, 0.1332, 0.7271], ["O", 0.8545, 0.5346, 0.6976], ["Ge", 0.1736, 0.9938, 0.9435], ["Ge", 0.2799, 0.2976, 0.8584], ["O", 0.6734, 0.8718, 0.9624], ["Ge", 0.0968, 0.3702, 0.7664], ["O", 0.9168, 0.2513, 0.8557], ["Ge", 0.4874, 0.9921, 0.6909], ["Ge", 0.655, 0.1238, 0.7975], ["O", 0.3271, 0.7006, 0.9624], ["O", 0.1619, 0.6225, 0.7014], ["Ge", 0.3355, 0.8746, 0.8205], ["O", 0.5003, 0.4925, 0.6495], ["O", 0.8565, 0.1784, 0.9652], ["Ge", 0.0571, 0.6135, 0.7899], ["O", 0.6928, 0.5686, 0.8448], ["O", 0.6937, 0.6879, 0.6953], ["O", 0.616, 0.4705, 0.9133], ["O", 0.2721, 0.4426, 0.7554], ["O", 0.368, 0.836, 0.8566], ["O", 0.6668, 0.3531, 0.9652], ["O", 0.9689, 0.22, 0.7455], ["Ta", 0.6423, 0.3701, 0.8481], ["O", 0.0255, 0.0025, 0.9638], ["Ta", 0.6938, 0.5155, 0.6777], ["Ge", 0.0346, 0.4043, 0.8356], ["O", 0.6666, 0.9284, 0.7508], ["Ge", 0.652, 0.7095, 0.8419], ["Ta", 0.6898, 0.7745, 0.7306], ["O", 0.9202, 0.6076, 0.9046], ["Ge", 0.8337, 0.9929, 0.6657], ["O", 0.0026, 0.9887, 0.8134], ["O", 0.55, 0.5999, 0.7475], ["O", 0.3099, 0.9809, 0.9203], ["O", 0.9544, 0.5032, 0.8209], ["O", 0.7541, 0.0572, 0.9038], ["O", 0.6907, 0.7834, 0.805], ["Ge", 0.3482, 0.8548, 0.939], ["O", 0.9902, 0.4898, 0.9644], ["O", 0.6671, 0.3601, 0.6507], ["O", 0.0648, 0.8029, 0.8577], ["O", 0.9867, 0.9949, 0.6508], ["Ge", 0.8484, 0.2423, 0.8928], ["O", 0.2399, 0.2284, 0.704], ["O", 0.266, 0.9921, 0.8187], ["Ge", 0.3248, 0.6487, 0.6882], ["O", 0.7231, 0.307, 0.8757], ["O", 0.1719, 0.8405, 0.9651], ["O", 0.0347, 0.493, 0.7615]]}, "structure_after_r2scan": {"lattice_angstrom": [[9.228, 5.328, 0.0], [-9.228, 5.328, 0.0], [0.0, 0.0, 44.618]], "sites_fractional": [["Si", 0.0019, 0.5031, 0.6155], ["Si", 0.1636, 0.8263, 0.6164], ["Si", 0.0009, 0.9983, 0.6139], ["Si", 0.172, 0.3336, 0.6157], ["Si", 0.3344, 0.6647, 0.6139], ["Si", 0.3359, 0.1697, 0.6154], ["Si", 0.5009, 0.4987, 0.6129], ["Si", 0.6675, 0.8334, 0.6131], ["Si", 0.4998, 0.9989, 0.6164], ["Si", 0.6681, 0.3359, 0.6142], ["Si", 0.8329, 0.6651, 0.6125], ["Si", 0.8357, 0.1648, 0.6154], ["C", 0.1679, 0.6648, 0.5998], ["C", 0.3313, 0.9975, 0.6024], ["C", 0.1666, 0.1648, 0.6003], ["C", 0.3336, 0.4984, 0.5995], ["C", 0.4996, 0.8334, 0.6003], ["C", 0.5002, 0.3315, 0.599], ["C", 0.6655, 0.6659, 0.5992], ["C", 0.8343, 0.9993, 0.5991], ["C", 0.667, 0.1655, 0.6017], ["C", 0.8344, 0.4985, 0.5991], ["C", 0.0008, 0.8317, 0.6001], ["C", 0.0017, 0.3329, 0.6021], ["Si", 0.1671, 0.6669, 0.5581], ["Si", 0.3331, 0.9997, 0.5591], ["Si", 0.1672, 0.1669, 0.5582], ["Si", 0.3334, 0.4999, 0.5578], ["Si", 0.5001, 0.834, 0.5581], ["Si", 0.5004, 0.3332, 0.5576], ["Si", 0.6665, 0.6667, 0.5575], ["Si", 0.8341, 0.0005, 0.5576], ["Si", 0.667, 0.1667, 0.5587], ["Si", 0.8341, 0.4999, 0.5577], ["Si", 0.001, 0.8336, 0.558], ["Si", 0.0009, 0.3338, 0.5589], ["C", 0.1667, 0.5, 0.5438], ["C", 0.3333, 0.8333, 0.5438], ["C", 0.1667, 1.0, 0.5438], ["C", 0.3333, 0.3333, 0.5438], ["C", 0.5, 0.6667, 0.5438], ["C", 0.5, 0.1667, 0.5438], ["C", 0.6667, 0.5, 0.5438], ["C", 0.8333, 0.8333, 0.5438], ["C", 0.6667, 1.0, 0.5438], ["C", 0.8333, 0.3333, 0.5438], ["C", 0.0, 0.6667, 0.5438], ["C", 0.0, 0.1667, 0.5438], ["Si", 0.1667, 0.5, 0.5013], ["Si", 0.3333, 0.8333, 0.5013], ["Si", 0.1667, 1.0, 0.5013], ["Si", 0.3333, 0.3333, 0.5013], ["Si", 0.5, 0.6667, 0.5013], ["Si", 0.5, 0.1667, 0.5013], ["Si", 0.6667, 0.5, 0.5013], ["Si", 0.8333, 0.8333, 0.5013], ["Si", 0.6667, 1.0, 0.5013], ["Si", 0.8333, 0.3333, 0.5013], ["Si", 0.0, 0.6667, 0.5013], ["Si", 0.0, 0.1667, 0.5013], ["C", 0.1667, 0.6667, 0.4872], ["C", 0.3333, 0.0, 0.4872], ["C", 0.1667, 0.1667, 0.4872], ["C", 0.3333, 0.5, 0.4872], ["C", 0.5, 0.8333, 0.4872], ["C", 0.5, 0.3333, 0.4872], ["C", 0.6667, 0.6667, 0.4872], ["C", 0.8333, 0.0, 0.4872], ["C", 0.6667, 0.1667, 0.4872], ["C", 0.8333, 0.5, 0.4872], ["C", 0.0, 0.8333, 0.4872], ["C", 0.0, 0.3333, 0.4872], ["Si", 0.1667, 0.6667, 0.4449], ["Si", 0.3333, 0.0, 0.4449], ["Si", 0.1667, 0.1667, 0.4449], ["Si", 0.3333, 0.5, 0.4449], ["Si", 0.5, 0.8333, 0.4449], ["Si", 0.5, 0.3333, 0.4449], ["Si", 0.6667, 0.6667, 0.4449], ["Si", 0.8333, 0.0, 0.4449], ["Si", 0.6667, 0.1667, 0.4449], ["Si", 0.8333, 0.5, 0.4449], ["Si", 0.0, 0.8333, 0.4449], ["Si", 0.0, 0.3333, 0.4449], ["C", 1.0, 0.5, 0.4309], ["C", 0.1667, 0.8333, 0.4309], ["C", 0.0, 0.0, 0.4309], ["C", 0.1667, 0.3333, 0.4309], ["C", 0.3333, 0.6667, 0.4309], ["C", 0.3333, 0.1667, 0.4309], ["C", 0.5, 0.5, 0.4309], ["C", 0.6667, 0.8333, 0.4309], ["C", 0.5, 1.0, 0.4309], ["C", 0.6667, 0.3333, 0.4309], ["C", 0.8333, 0.6667, 0.4309], ["C", 0.8333, 0.1667, 0.4309], ["Si", 1.0, 0.5, 0.3885], ["Si", 0.1667, 0.8333, 0.3885], ["Si", 0.0, 0.0, 0.3885], ["Si", 0.1667, 0.3333, 0.3885], ["Si", 0.3333, 0.6667, 0.3885], ["Si", 0.3333, 0.1667, 0.3885], ["Si", 0.5, 0.5, 0.3885], ["Si", 0.6667, 0.8333, 0.3885], ["Si", 0.5, 1.0, 0.3885], ["Si", 0.6667, 0.3333, 0.3885], ["Si", 0.8333, 0.6667, 0.3885], ["Si", 0.8333, 0.1667, 0.3885], ["C", 0.1667, 0.6667, 0.3743], ["C", 0.3333, 0.0, 0.3743], ["C", 0.1667, 0.1667, 0.3743], ["C", 0.3333, 0.5, 0.3743], ["C", 0.5, 0.8333, 0.3743], ["C", 0.5, 0.3333, 0.3743], ["C", 0.6667, 0.6667, 0.3743], ["C", 0.8333, 0.0, 0.3743], ["C", 0.6667, 0.1667, 0.3743], ["C", 0.8333, 0.5, 0.3743], ["C", 0.0, 0.8333, 0.3743], ["C", 0.0, 0.3333, 0.3743], ["H", 0.1667, 0.6667, 0.3504], ["H", 0.3333, 0.0, 0.3504], ["H", 0.1667, 0.1667, 0.3504], ["H", 0.3333, 0.5, 0.3504], ["H", 0.5, 0.8333, 0.3504], ["H", 0.5, 0.3333, 0.3504], ["H", 0.6667, 0.6667, 0.3504], ["H", 0.8333, 0.0, 0.3504], ["H", 0.6667, 0.1667, 0.3504], ["H", 0.8333, 0.5, 0.3504], ["H", 0.0, 0.8333, 0.3504], ["H", 0.0, 0.3333, 0.3504], ["Si", 0.9998, 0.5008, 0.001], ["Si", 0.1634, 0.8336, 0.0014], ["Si", 0.0014, 0.0018, 1.0], ["Si", 0.1661, 0.3378, 1.0], ["Si", 0.3328, 0.672, 0.9988], ["Si", 0.3302, 0.1657, 0.9984], ["Si", 0.5014, 0.5044, 0.9984], ["Si", 0.669, 0.8414, 0.9987], ["Si", 0.4963, 0.9975, 0.9983], ["Si", 0.6692, 0.336, 0.9992], ["Si", 0.834, 0.6654, 0.0], ["Si", 0.8365, 0.1704, 0.9999], ["C", 0.1655, 0.6674, 0.0144], ["C", 0.332, 0.0006, 0.0142], ["C", 0.1667, 0.1696, 0.014], ["C", 0.3343, 0.5037, 0.0131], ["C", 0.4997, 0.8338, 0.014], ["C", 0.498, 0.3335, 0.0123], ["C", 0.6672, 0.6702, 0.0128], ["C", 0.8345, 0.0022, 0.014], ["C", 0.664, 0.1647, 0.0128], ["C", 0.833, 0.4997, 0.0152], ["C", 0.9967, 0.8327, 0.015], ["C", 0.9995, 0.335, 0.0155], ["Si", 0.1669, 0.6671, 0.0564], ["Si", 0.334, 0.0009, 0.0561], ["Si", 0.1673, 0.1678, 0.056], ["Si", 0.3341, 0.5014, 0.0557], ["Si", 0.5004, 0.8338, 0.0559], ["Si", 0.4996, 0.3334, 0.0554], ["Si", 0.6671, 0.6681, 0.0556], ["Si", 0.8341, 0.0007, 0.0561], ["Si", 0.6663, 0.1664, 0.0555], ["Si", 0.8338, 0.5003, 0.0566], ["Si", 0.9995, 0.8334, 0.0565], ["Si", 0.0003, 0.3339, 0.0567], ["C", 0.1667, 0.5, 0.0704], ["C", 0.3333, 0.8333, 0.0704], ["C", 0.1667, 1.0, 0.0704], ["C", 0.3333, 0.3333, 0.0704], ["C", 0.5, 0.6667, 0.0704], ["C", 0.5, 0.1667, 0.0704], ["C", 0.6667, 0.5, 0.0704], ["C", 0.8333, 0.8333, 0.0704], ["C", 0.6667, 1.0, 0.0704], ["C", 0.8333, 0.3333, 0.0704], ["C", 0.0, 0.6667, 0.0704], ["C", 0.0, 0.1667, 0.0704], ["Si", 0.1667, 0.5, 0.1129], ["Si", 0.3333, 0.8333, 0.1129], ["Si", 0.1667, 1.0, 0.1129], ["Si", 0.3333, 0.3333, 0.1129], ["Si", 0.5, 0.6667, 0.1129], ["Si", 0.5, 0.1667, 0.1129], ["Si", 0.6667, 0.5, 0.1129], ["Si", 0.8333, 0.8333, 0.1129], ["Si", 0.6667, 1.0, 0.1129], ["Si", 0.8333, 0.3333, 0.1129], ["Si", 0.0, 0.6667, 0.1129], ["Si", 0.0, 0.1667, 0.1129], ["C", 0.1667, 0.6667, 0.127], ["C", 0.3333, 0.0, 0.127], ["C", 0.1667, 0.1667, 0.127], ["C", 0.3333, 0.5, 0.127], ["C", 0.5, 0.8333, 0.127], ["C", 0.5, 0.3333, 0.127], ["C", 0.6667, 0.6667, 0.127], ["C", 0.8333, 0.0, 0.127], ["C", 0.6667, 0.1667, 0.127], ["C", 0.8333, 0.5, 0.127], ["C", 0.0, 0.8333, 0.127], ["C", 0.0, 0.3333, 0.127], ["Si", 0.1667, 0.6667, 0.1693], ["Si", 0.3333, 0.0, 0.1693], ["Si", 0.1667, 0.1667, 0.1693], ["Si", 0.3333, 0.5, 0.1693], ["Si", 0.5, 0.8333, 0.1693], ["Si", 0.5, 0.3333, 0.1693], ["Si", 0.6667, 0.6667, 0.1693], ["Si", 0.8333, 0.0, 0.1693], ["Si", 0.6667, 0.1667, 0.1693], ["Si", 0.8333, 0.5, 0.1693], ["Si", 0.0, 0.8333, 0.1693], ["Si", 0.0, 0.3333, 0.1693], ["C", 1.0, 0.5, 0.1833], ["C", 0.1667, 0.8333, 0.1833], ["C", 0.0, 0.0, 0.1833], ["C", 0.1667, 0.3333, 0.1833], ["C", 0.3333, 0.6667, 0.1833], ["C", 0.3333, 0.1667, 0.1833], ["C", 0.5, 0.5, 0.1833], ["C", 0.6667, 0.8333, 0.1833], ["C", 0.5, 1.0, 0.1833], ["C", 0.6667, 0.3333, 0.1833], ["C", 0.8333, 0.6667, 0.1833], ["C", 0.8333, 0.1667, 0.1833], ["Si", 1.0, 0.5, 0.2257], ["Si", 0.1667, 0.8333, 0.2257], ["Si", 0.0, 0.0, 0.2257], ["Si", 0.1667, 0.3333, 0.2257], ["Si", 0.3333, 0.6667, 0.2257], ["Si", 0.3333, 0.1667, 0.2257], ["Si", 0.5, 0.5, 0.2257], ["Si", 0.6667, 0.8333, 0.2257], ["Si", 0.5, 1.0, 0.2257], ["Si", 0.6667, 0.3333, 0.2257], ["Si", 0.8333, 0.6667, 0.2257], ["Si", 0.8333, 0.1667, 0.2257], ["C", 0.1667, 0.6667, 0.2399], ["C", 0.3333, 0.0, 0.2399], ["C", 0.1667, 0.1667, 0.2399], ["C", 0.3333, 0.5, 0.2399], ["C", 0.5, 0.8333, 0.2399], ["C", 0.5, 0.3333, 0.2399], ["C", 0.6667, 0.6667, 0.2399], ["C", 0.8333, 0.0, 0.2399], ["C", 0.6667, 0.1667, 0.2399], ["C", 0.8333, 0.5, 0.2399], ["C", 0.0, 0.8333, 0.2399], ["C", 0.0, 0.3333, 0.2399], ["H", 0.1667, 0.6667, 0.2638], ["H", 0.3333, 0.0, 0.2638], ["H", 0.1667, 0.1667, 0.2638], ["H", 0.3333, 0.5, 0.2638], ["H", 0.5, 0.8333, 0.2638], ["H", 0.5, 0.3333, 0.2638], ["H", 0.6667, 0.6667, 0.2638], ["H", 0.8333, 0.0, 0.2638], ["H", 0.6667, 0.1667, 0.2638], ["H", 0.8333, 0.5, 0.2638], ["H", 0.0, 0.8333, 0.2638], ["H", 0.0, 0.3333, 0.2638], ["O", 0.0196, 0.7003, 0.7702], ["Ta", 0.7791, 0.0922, 0.7359], ["Ta", 0.8118, 0.5028, 0.934], ["O", 0.2214, 0.6851, 0.9055], ["Ge", 0.3446, 0.3389, 0.6721], ["Ge", 0.1251, 0.8001, 0.8982], ["O", 0.8336, 0.6448, 0.9639], ["Ge", 0.4089, 0.4039, 0.7332], ["O", 0.4802, 0.9785, 0.9622], ["O", 0.4833, 0.6077, 0.8561], ["O", 0.1612, 0.9939, 0.7492], ["Ge", 0.0446, 0.6543, 0.6799], ["O", 0.0273, 0.2732, 0.9101], ["O", 0.8006, 0.0265, 0.8137], ["O", 0.6845, 0.7289, 0.9146], ["O", 0.8383, 0.1448, 0.6519], ["O", 0.1358, 0.0908, 0.8498], ["O", 0.0869, 0.3038, 0.8053], ["O", 0.8148, 0.9669, 0.7044], ["O", 0.4988, 0.9976, 0.6528], ["Ge", 0.8236, 0.8764, 0.8191], ["O", 0.1558, 0.3492, 0.964], ["O", 0.3539, 0.4948, 0.6988], ["O", 0.8595, 0.7946, 0.7482], ["O", 0.4252, 0.2566, 0.7496], ["O", 0.6775, 0.8443, 0.6495], ["O", 0.341, 0.6622, 0.6498], ["O", 0.4084, 0.1915, 0.8651], ["O", 0.8223, 0.6541, 0.6484], ["Ge", 0.6731, 0.8822, 0.9236], ["O", 0.7917, 0.8009, 0.856], ["O", 0.0027, 0.5132, 0.6514], ["Ge", 0.032, 0.8148, 0.7413], ["O", 0.7337, 0.1684, 0.7697], ["O", 0.5025, 0.5096, 0.9623], ["O", 0.0832, 0.9462, 0.9095], ["O", 0.6631, 0.1139, 0.7062], ["O", 0.5149, 0.3886, 0.6985], ["Ge", 0.5434, 0.5559, 0.9246], ["O", 0.1478, 0.801, 0.6522], ["Ta", 0.34, 0.634, 0.8786], ["O", 0.1949, 0.337, 0.6518], ["O", 0.3099, 0.1455, 0.9618], ["O", 0.8659, 0.3618, 0.9199], ["O", 0.3817, 0.5267, 0.9093], ["O", 0.6241, 0.1824, 0.823], ["O", 0.1832, 0.489, 0.8578], ["O", 0.3429, 0.1903, 0.6514], ["O", 0.5055, 0.9101, 0.7968], ["O", 0.3626, 0.0075, 0.7077], ["Ge", 0.1289, 0.9386, 0.8338], ["O", 0.0476, 0.794, 0.7036], ["O", 0.4923, 0.8246, 0.9121], ["Ge", 0.0013, 0.3343, 0.9449], ["O", 0.4733, 0.8092, 0.7018], ["O", 0.2472, 0.6717, 0.7975], ["Ge", 0.3047, 0.1135, 0.7265], ["O", 0.8594, 0.5269, 0.697], ["Ge", 0.1599, 0.9885, 0.9453], ["Ge", 0.25, 0.2137, 0.8775], ["O", 0.6744, 0.8668, 0.9629], ["Ge", 0.1019, 0.3335, 0.7661], ["O", 0.8999, 0.2507, 0.855], ["Ge", 0.495, 0.982, 0.6915], ["Ge", 0.6668, 0.0673, 0.8027], ["O", 0.3255, 0.685, 0.9626], ["O", 0.1692, 0.6247, 0.7011], ["Ge", 0.3452, 0.8334, 0.8173], ["O", 0.5009, 0.4899, 0.6494], ["O", 0.8555, 0.1829, 0.9639], ["Ge", 0.0683, 0.5833, 0.7848], ["O", 0.6583, 0.4756, 0.8463], ["O", 0.6938, 0.6784, 0.6943], ["O", 0.639, 0.4661, 0.9132], ["O", 0.2812, 0.4053, 0.7582], ["O", 0.3813, 0.7976, 0.8533], ["O", 0.6866, 0.3525, 0.9636], ["O", 0.9809, 0.1855, 0.7441], ["Ta", 0.5992, 0.2783, 0.8552], ["O", 0.0133, 0.9965, 0.9639], ["Ta", 0.6991, 0.5089, 0.6776], ["Ge", 0.0369, 0.3834, 0.8337], ["O", 0.673, 0.9082, 0.7519], ["Ge", 0.6452, 0.6336, 0.8423], ["Ta", 0.6885, 0.7535, 0.731], ["O", 0.9582, 0.651, 0.9108], ["Ge", 0.8337, 0.9868, 0.666], ["O", 0.9905, 0.8998, 0.8075], ["O", 0.5522, 0.5756, 0.7463], ["O", 0.2957, 0.9329, 0.9182], ["O", 0.9693, 0.4885, 0.8171], ["O", 0.7749, 0.0333, 0.9024], ["O", 0.6795, 0.7075, 0.8052], ["Ge", 0.3621, 0.8293, 0.9369], ["O", 0.995, 0.4899, 0.9641], ["O", 0.6687, 0.3535, 0.6502], ["O", 0.1069, 0.8017, 0.8591], ["O", 0.9872, 0.992, 0.6506], ["Ge", 0.8509, 0.2199, 0.8933], ["O", 0.252, 0.2259, 0.7057], ["O", 0.2778, 0.9534, 0.8137], ["Ge", 0.3284, 0.6396, 0.6883], ["O", 0.6786, 0.2206, 0.8841], ["O", 0.1556, 0.836, 0.965], ["O", 0.0448, 0.4576, 0.7576]]}, "definitions": "The barrier for holes is the channel's valence edge less the insulator's, and that for electrons is the insulator's conduction edge less the channel's. By our own rule, the glass's valence edge passes over one filled level for every 20 anions, which in oxides usually puts it 0.2 to 0.7 eV under the highest, and with nitrogen can put it further. Its conduction edge passes over up to as many empty levels that are spread over fewer than ten atoms.", "run_times": ["r²SCAN and HSE06 on the channel's crystal (8 atoms): 8 s on 16 vCPUs (Intel Xeon).", "melt, quench and vibrations of the glass with PET-MAD, 6 runs (124 atoms): 3,157 to 3,277 s each on 4 vCPUs (AMD EPYC).", "r²SCAN relaxation of the glass in the DFT code, 6 runs (124 atoms): 224 to 612 s each on 16 vCPUs (AMD EPYC).", "levels of the glass in the DFT code, once with HSE06 and twice with dielectric-dependent PBE0, 6 runs (124 atoms): 519 to 824 s each on 16 vCPUs (AMD EPYC).", "melt and quench of the insulator on the channel with PET-MAD, 10 runs (273 atoms): 649 to 1,565 s each on 16 vCPUs (AMD EPYC, Intel Xeon).", "r²SCAN relaxation of the stack in the DFT code, 10 runs (369 atoms): 189 to 391 s each on 16 vCPUs (AMD EPYC, Intel Xeon)."]}